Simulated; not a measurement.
{"formula": "La6As3TeS2", "space_group": "C2/m", "property": "electric field gradients and quadrupole couplings", "method": {"name": "r²SCAN+rVV10", "program": "dft", "known_error": "In our tests on 74 crystals, 83 quadrupole couplings of various elements lay typically 10% from the measured ones, and within 25% four times in five, though small ones can be far off."}, "notes": ["The gradients are for atoms at rest. Vzz is the tensor's principal value of largest size. A coupling is the size of eQVzz/h, for the isotope's tabulated quadrupole moment Q (Stone, IAEA, INDC(NDS)-0833, 2021). A site's number counts its element's sites in the structure's order.", "Spin–orbit coupling is left out, which can move the gradients at and beside Te. In our tests it moved some heavy elements' by next to nothing, and Bi's in Bi₂Se₃ by over half."], "caution": "Some of these results are doubtful; see the notes after them.", "values": {"sites": {"La1": {"Vzz_1e21_V_per_m2": 0.85, "asymmetry": 0.7, "isotope": "139La", "quadrupole_coupling_size_MHz": 4.24, "highest_NQR_line_MHz": 0.862}, "La2": {"Vzz_1e21_V_per_m2": -3.02, "asymmetry": 0.01, "isotope": "139La", "quadrupole_coupling_size_MHz": 15.1, "highest_NQR_line_MHz": 3.23}, "La3": {"Vzz_1e21_V_per_m2": 3.31, "asymmetry": 0.22, "isotope": "139La", "quadrupole_coupling_size_MHz": 16.5, "highest_NQR_line_MHz": 3.52}, "As1": {"Vzz_1e21_V_per_m2": 2.82, "asymmetry": 0.4, "Vzz_axis": "along a", "isotope": "75As", "quadrupole_coupling_size_MHz": 21.2, "highest_NQR_line_MHz": 10.9}, "As2": {"Vzz_1e21_V_per_m2": -1.6, "asymmetry": 0.86, "Vzz_axis": "towards a neighbouring La", "isotope": "75As", "quadrupole_coupling_size_MHz": 12.0, "highest_NQR_line_MHz": 6.71}, "Te": {"Vzz_1e21_V_per_m2": -2.58, "asymmetry": 0.84}, "S": {"Vzz_1e21_V_per_m2": -0.47, "asymmetry": 0.86, "isotope": "33S", "quadrupole_coupling_size_MHz": 0.785, "highest_NQR_line_MHz": 0.438}}}, "structure": {"cell": {"a": 18.861, "b": 4.328, "c": 8.684, "beta": 103.08}, "sites": [["La", "4i", 0.1672, 0, 0.083], ["La", "4i", 0.1734, 0, 0.5882], ["La", "4i", 0.4982, 0, 0.2324], ["As", "2a", 0, 0, 0], ["As", "4i", 0.3356, 0, 0.6681], ["Te", "2c", 0, 0, 0.5], ["S", "4i", 0.3313, 0, 0.1642]], "relaxed_in": "r²SCAN+rVV10", "starting_structure": "a calculated one from the Alexandria database"}, "ground_state": {"method": "r²SCAN+rVV10", "program": "dft", "energy_above_hull_meV_per_atom": 27, "magnetic_order": "none"}, "notes_on_the_results": {"notes": ["At As2, a coarser mesh of k-points changes the gradient by 5%.", "By Löwdin's projections, As1's p orbital along the axis of Vzz holds 1.31 electrons, and the two across it 1.31 each on average; As2's p orbital along the axis of Vzz holds 1.32 electrons, and the two across it 1.32 each on average. These counts move charge from anions to cations, so they compare only between sites with like neighbours, and to about 0.03 electron. In our tests an imbalance of under 0.2 electron followed the gradient poorly.", "At La1, La2, La3, Te and S, a coarser mesh of k-points may change the gradient by up to a quarter, or by 0.04 × 10²¹ V/m² where it is small.", "Where the asymmetry is near 1, Vzz's sign and axis say little."]}, "run_times": {"this_property": ["r²SCAN+rVV10 single point with electric field gradients, 2 runs (12 atoms): 17 s (288 k-points) and 29 s (648 k-points) on 16 vCPUs (AMD EPYC).", "r²SCAN+rVV10 single point (12 atoms, 288 k-points): 25 s on 16 vCPUs (AMD EPYC).", "Together these used 19 vCPU-minutes."]}}